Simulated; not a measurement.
{"property": "adsorption energy", "adsorbate": "O3", "adsorbate_name": "ozone", "adsorbate_formula": "O3", "surface": "bare WC(0001), ending in W", "series": ["Adsorption of oxidants on bare WC(0001), ending in W, changing the oxidant", "Adsorption of O3 on the bare close-packed faces of TiN, TaN and WC, changing the compound"], "definition": "The energy of the slab with one adsorbate, less those of the relaxed clean slab and the free adsorbate, so that a negative one means binding. It has no zero-point, thermal or spin–orbit term.", "method": "Plane-wave PAW DFT, with a dipole correction and Gaussian smearing of 0.2 eV, extrapolated to none. r²SCAN+rVV10 relaxed the slabs at a cutoff of 570 eV with a shifted 2×2 mesh, and their energies are single points with a Γ-centred 3×3 mesh. rev-vdW-DF2 and vdW-DF2 each relaxed the lowest structure and its references again, with no search of its own (so a looser form may be lower in it) and with the slab scaled to its own lattice, at 510 eV (570 for vdW-DF2). The free adsorbate is in a box, at Γ with 0.01 eV of smearing. The DFT code's cutoffs are the middle of a smooth edge, and its single points have its search for lower electronic states. The slab's runs have no spin.", "slab": "The slab was cut from the bulk crystal, with 7 atomic layers, and W outermost on both sides. The lowest 3 are held at the bulk's places. Its cell has 48 W and 36 C, and one adsorbate on one side, which is 1.14 per nm².", "search": "The learned potential PET-MAD with D3 and another learned potential proposed poses from 208 starts and 24 further moves. DFT took a few steps in 7 trials, and went on to relax 3. The search was for the whole molecule, and didn't look for its reactions, whose products may lie much lower. Starts were put in contact, so a barrier may lie between the gas and a structure here.", "known_errors": "Against 5 measured energies of small molecules on RuO₂, IrO₂ and TiN, r²SCAN+rVV10 failed our check. It missed them by 0.47 eV on average (41% of their mean), mostly binding too strongly. The other methods' errors in the energies were 31% in rev-vdW-DF2, 17% in vdW-DF2 and 36% in RPBE. None of those adsorbates split or took the slab's atoms. Against the RPA on its own structures, on Cu, Ru, Mo and TiN, r²SCAN+rVV10 bound molecules more strongly by 0.42 eV on average (44%, in 38 cases), and atoms and radicals by 0.45 eV (12%, in 17). rev-vdW-DF2 did so by 21% and 13%. In 70 random cases, two searches that were at least as thorough as this one differed by over 0.05 eV in five (by up to 1.2 eV, or about 50%), and in a sixth only one of them found a minimum with the molecule whole. So a lower structure is missed in a few per cent or more. In 25 cases, 1.3 to 2 times the area moved the energy by 0.02 eV on average (1%), and 0.19 at most. On ten metallic faces two more held layers moved CO's and O's energies by 0.06 eV on average (2%), and by 0.13 at most.", "outcome": "No start stayed whole when DFT relaxed it, even one that began with no bond to the surface, so there is no value for the whole adsorbate. The rest is for the lowest product of those starts or of the same at other sites, which needn't be the lowest that there is.", "energy_of_that_product_eV": {"r²SCAN+rVV10": -16.59, "rev-vdW-DF2": -15.71, "vdW-DF2": -15.34}, "agreement": "The 3 functionals agree on the sign. They span 1.25 eV, or 8% of r²SCAN+rVV10's value.", "in_r²SCAN+rVV10": {"geometry": {"about": "A bond here is a distance within 0.4 Å of the sum of two covalent radii, or 0.3 Å with H.", "binding": "It is split into 3 × O (bonded to the surface's W). Within the adsorbate 2 O–O bonds opened.", "bonds_to_the_surface": {"adsorbate O (which had bonds to 1 O) to surface W (which had 3 C among its neighbours)": {"ang": [2.04, 2.04, 2.04, 2.04, 2.1, 2.11], "bond_index_ICOBI": [0.6, 0.6, 0.6, 0.59, 0.49, 0.49]}, "adsorbate O (which had bonds to 2 O) to surface W (which had 3 C among its neighbours)": {"ang": [2.04, 2.04, 2.1], "bond_index_ICOBI": [0.6, 0.59, 0.49]}}, "height_of_its_lowest_O_over_the_outermost_W_ang": 1.21, "largest_move_in_the_slab_but_for_H_ang": {"W": 0.06}, "shortest_distance_to_its_periodic_images_ang": 7.62}, "rVV10's_term_within_the_whole_eV": -0.32, "bader_charges_e": {"net_on_the_adsorbate's_atoms": -3.4, "at_its_closest_bonds_before_and_after": {"adsorbate O (which had bonds to 2 O)": [0.23, -1.13], "adsorbate O (which had bonds to 1 O)": [-0.12, -1.13], "surface W (which had 3 C among its neighbours)": [0.72, 1.1]}}, "dipole_of_the_free_adsorbate_debye": 0.65, "work_function_clean_and_covered_eV": [5.17, 5.46], "d_band_centre_of_the_clean_site_from_the_fermi_level_eV": {"W": 0.42}, "structure": {"about": "In Å, from the slab's nearest atom, with z along the outward normal.", "cell_ang": [[10.071, 0.0, 0.0], [-5.035, 8.721, 0.0], [0.0, 0.0, 25.0]], "adsorbate": ["O 1.65 0.01 1.20", "O 4.24 -1.49 1.20", "O 1.65 -2.99 1.20"], "nearest_atoms_of_the_slab": ["W 0.00 0.00 0.00", "W 5.06 -2.92 0.00", "W 2.48 -4.40 0.00", "W 0.00 -2.97 0.00", "W 2.49 1.43 0.00", "W 5.05 -0.05 0.00", "W 2.52 -1.48 0.01", "C 1.68 -0.04 -1.40", "C 4.19 -1.49 -1.40", "C 1.68 -2.93 -1.40", "W -0.03 -5.90 -0.02", "W 7.61 -1.48 -0.02", "W -0.03 2.93 -0.02", "C -0.84 -4.40 -1.38", "C 1.67 -5.84 -1.38", "C -0.84 1.43 -1.38", "C 6.71 -2.93 -1.38", "C 1.67 2.88 -1.38", "C 6.71 -0.04 -1.38", "C -0.83 -1.49 -1.37", "C 4.19 -4.38 -1.37", "C 4.19 1.41 -1.37"]}}, "as_the_other_functionals_relaxed_it": {"rev-vdW-DF2": {"lattice_longer_by_percent": 0.3, "bond_from_its_O_to_W_ang": 2.05}, "vdW-DF2": {"lattice_longer_by_percent": 2.4, "bond_from_its_O_to_W_ang": 2.08}}, "orbital_levels_from_the_vacuum_eV": {"about": "An empty level within 1.2 eV of the vacuum is left out.", "r²SCAN+rVV10": {"free_adsorbate": {"highest_filled": -8.2, "lowest_empty": -6.0}}}, "runs_below": "They are those on the slab with its adsorbate, and any that ran out of memory. The references' had like inputs, and are left out with their warnings. The first steps were stopped after six on purpose, which the DFT code can call a failure.", "run_times": ["relaxations with a learned potential, and not DFT (87 atoms): 14 s on one shared H100.", "search for poses with the learned potential PET-MAD-S 1.6.0 and D3 (87 atoms): 762 s on 16 vCPUs (AMD EPYC).", "r²SCAN+rVV10 first steps from several poses in the DFT code, 2 runs (87 atoms): 307 to 505 s each on 8 vCPUs (Intel Xeon).", "r²SCAN+rVV10 relaxation, 3 runs (87 atoms): 72 to 1,332 s each on 8 vCPUs (AMD EPYC, Intel Xeon).", "r²SCAN+rVV10 single point (87 atoms): 904 s on 8 vCPUs (Intel Xeon).", "rev-vdW-DF2 relaxation (87 atoms): 49 s on 8 vCPUs (AMD EPYC).", "rev-vdW-DF2 single point (87 atoms): 59 s on 8 vCPUs (AMD EPYC).", "vdW-DF2 relaxation (87 atoms): 92 s on 8 vCPUs (AMD EPYC).", "vdW-DF2 single point (87 atoms): 147 s on 8 vCPUs (Intel Xeon)."]}